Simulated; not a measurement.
{"formula": "La3TiBi5", "space_group": "P6_3/mcm", "property": "plasma frequency and Fermi velocity", "method": {"name": "r²SCAN+rVV10", "program": "The DFT code and BoltzTraP2 26.3.1", "known_error": "In our tests on 28 metals, its plasma frequencies missed the measured ones by 13% in the median and were mostly too high, most of all in the magnets Fe and FeSn, at 1.7 and 2.6 times the measured."}, "notes": ["BoltzTraP2 interpolated the bands from 600 irreducible k-points. The sums over the Fermi surface are at 300 K, without spin–orbit coupling. The plasma frequency is Drude's, unscreened. All electrons are taken to have one mean free path λ, which isn't calculated. Correlations that make electrons heavier are left out."], "structure": {"cell": {"a": 9.751, "c": 6.455}, "sites": [["La", "6g", 0.3813, 0, 0.25], ["Ti", "2b", 0, 0, 0], ["Bi", "4d", "1/3", "2/3", 0], ["Bi", "6g", 0.7496, 0, 0.25]], "relaxed_in": "r²SCAN+rVV10", "starting_structure": "a measured one from the Crystallography Open Database"}, "values": {"plasma_frequency_eV": 3.01, "rms_fermi_velocity_1e5_m_per_s": 5.35, "resistivity_times_mean_free_path_1e-16_ohm_m2": 35.1, "lowest_plasma_frequency_eV": 1.9, "highest_plasma_frequency_eV": 4.47, "resistivity_times_mean_free_path_along_best_axis_1e-16_ohm_m2": 18.8, "resistivity_times_mean_free_path_along_worst_axis_1e-16_ohm_m2": 62.0}, "ground_state": {"method": "r²SCAN+rVV10", "program": "dft", "energy_above_hull_meV_per_atom": 0, "magnetic_order": "none"}, "notes_on_the_results": {"notes": ["The plasma frequency is 1.90 eV in the ab plane and 4.47 along c, with a root mean square of 3.01. On their own k-mesh, these sums have 0.36 states per eV and atom at the Fermi level.", "The resistivity times λ is 62.0 × 10⁻¹⁶ Ω m² in the ab plane and 18.8 along c, with a harmonic mean of 35.1."]}, "run_times": {"this_property": ["r²SCAN+rVV10 single point with band energies, 9 runs (18 atoms, 96 k-points): from 13 s (bands at 20 k-points) to 1.8 min (bands at 600 k-points) on 16 vCPUs (AMD EPYC), summing to 8.0 min.", "BoltzTraP2, band interpolation and Boltzmann transport, 5 runs (18 atoms): from 2 s (6 bands, 20 irreducible k-points) to 9 s (8 bands, 600 irreducible k-points) on 4 vCPUs (AMD EPYC), summing to 24 s.", "Together these used 2.2 vCPU-hours."]}}